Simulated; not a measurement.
{"formula": "CsPbBr2Cl", "space_group": "Cmcm", "property": "relaxed structure and formation energy", "method": {"name": "r²SCAN+rVV10", "program": "dft"}, "notes": ["A learned potential took the relaxation's first steps, and DFT finished it. No distortion of lower symmetry was looked for, except any that an order of spins or orbitals brings, so the crystal may be unstable against one.", "The values with spin–orbit coupling rest on a further run, with no atom moved. All the others leave it out. In our tests on four compounds of Pb, formation energies lay 0.12 eV per atom below measured enthalpies on average without the coupling, and 0.03 below with it.", "The hull is built from a list of measured and predicted phases of these elements, in the same method. Most of those were relaxed by a learned potential and then loosely by DFT, which in a few left the potential's cell as it was.", "Without spin–orbit coupling, which lowers free atoms of Tl, Pb, Bi and Po, the cohesive energy is too high.", "The formation energy is relative to bcc Cs, fcc Pb, solid Br₂ and Cl₂ molecules.", "Our list of phases has no other structure of this formula, so none was compared.", "Without spin–orbit coupling, the gap in r²SCAN+rVV10 of a halide of Tl or Pb is typically about 10% too narrow.", "With spin–orbit coupling a gap in r²SCAN+rVV10 is usually too narrow, so it needn't be nearer the real one than the gap without."], "structure": {"cell": {"a": 4.452, "b": 14.81, "c": 10.977}, "sites": [["Cs", "4c", 0, 0.2627, 0.25], ["Pb", "4a", 0, 0, 0], ["Br", "8f", 0, 0.3648, 0.551], ["Cl", "4c", 0, 0.9418, 0.25]], "relaxed_in": "r²SCAN+rVV10", "before_relaxation": {"source": "a calculated one, made by putting other elements into a structure from the Materials Project or the Crystallography Open Database and relaxing it with the learned potential PET-OMat", "space_group": "Cmcm", "cell": {"a": 4.591, "b": 15.538, "c": 10.995}, "sites": [["Cs", "4c", 0, 0.2647, 0.25], ["Pb", "4a", 0, 0, 0], ["Br", "8f", 0, 0.3718, 0.5534], ["Cl", "4c", 0, 0.9363, 0.25]]}}, "values": {"formation_energy_eV_per_atom": -1.595, "energy_above_hull_meV_per_atom": 12, "cohesive_energy_eV_per_atom": 3.23, "band_gap_eV": 3.38, "gap_is_direct": false, "least_direct_gap_eV": 3.46, "density_g_per_cm3": 4.91, "volume_Å3_per_atom": 36.19, "magnetic_order": "none", "formation_energy_with_spin_orbit_eV_per_atom": -1.536, "band_gap_with_spin_orbit_eV": 2.61, "least_direct_gap_with_spin_orbit_eV": 2.69, "dimensions_of_bonding": 3, "is_polar": false, "nearest_neighbours_Å": {"Pb–Cl": 2.88, "Pb–Br": 3.05, "Cs–Cl": 3.46}, "neighbours": {"Cs": "2 Cl at 3.46 Å and 6 Br (2 at 3.63 and 4 at 3.65 Å)", "Pb": "2 Cl at 2.88 Å and 4 Br at 3.05 Å [PbCl₂Br₄ octahedron, angles 86 to 94°]", "Br": "2 Pb at 3.05 Å (94° apart) and 3 Cs (1 at 3.63 and 2 at 3.65 Å)", "Cl": "2 Pb at 2.88 Å (145° apart) and 2 Cs at 3.46 Å"}, "lowest_mixture_of_other_formulas": [{"formula": "CsPbBr3", "space_group": "Pnma", "share_of_atoms": 0.533, "formation_energy_eV_per_atom": -1.491, "structure_is_from": "the Materials Project"}, {"formula": "CsPb2Cl5", "space_group": "I4/mcm", "share_of_atoms": 0.32, "formation_energy_eV_per_atom": -1.71, "structure_is_from": "the Materials Project"}, {"formula": "Cs4PbBr6", "space_group": "R-3c", "share_of_atoms": 0.147, "formation_energy_eV_per_atom": -1.802, "structure_is_from": "the Materials Project"}], "energy_above_that_mixture_meV_per_atom": 12}, "measured": ["Measured on CsPbBr2Cl (alloy, Pnma): band gap 2.59 eV."], "notes_on_the_results": {"notes": ["Through its 4 Br and 2 Cl, Pb shares edges with 2 Pb, and corners with 2 Pb (Pb–Cl–Pb 145°). That count leaves out Cs.", "No moments survive from a start with parallel spins.", "The band gap is indirect, from a point near k = (0.28, 0, 0) to the zone-boundary point k = (0, 1, 0). The least direct gap lies at the zone-boundary point k = (0, 1, 0). Here k is in the reciprocal axes of the conventional cell."], "on_the_method": {"known_error": "On compounds with a large volume per atom in our tests, it missed measured formation enthalpies by 0.06 eV per atom and volumes by 1.7% on average. Its competing phases and elements may have used any of our builds. Put on one zero, their energies agreed within 0.13 meV per atom in nine of ten, but about one magnetic run in fifty ended in another state."}}, "run_times": {"relaxation_and_ground_state": ["The learned potential PET-MAD, first guess at the structure, which DFT may not use (10 atoms): 12 s on 4 vCPUs (AMD EPYC).", "r²SCAN+rVV10 single point, 2 runs (10 atoms): 7 s (24 k-points) and 12 s (45 k-points, spin-polarised) on 4 vCPUs (AMD EPYC).", "r²SCAN+rVV10 relaxation, 2 runs (10 atoms): 8 s (120 k-points, 2 steps) and 10 s (45 k-points, 7 steps) on 16 vCPUs (AMD EPYC).", "r²SCAN+rVV10 single point with band energies (10 atoms, 45 k-points, bands at 63 k-points): 8 s on 16 vCPUs (AMD EPYC).", "r²SCAN+rVV10 single point with band energies, 2 runs (10 atoms, 45 k-points): 9 s (bands at 7 k-points) and 12 s (bands at 20 k-points) on 4 vCPUs (AMD EPYC).", "r²SCAN+rVV10+SOC single point with band energies, 2 runs (10 atoms, 24 k-points): 9 s (bands at 10 k-points) and 13 s (with a search for the band edges over many further k-points) on 16 vCPUs (AMD EPYC).", "Together these used 16 vCPU-minutes."]}}